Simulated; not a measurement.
{"formula": "Ti3Nb2Co2", "space_group": "C2/m", "property": "electric field gradients and quadrupole couplings", "method": {"name": "r²SCAN", "program": "dft", "known_error": "In our tests on 74 crystals, none a known magnet or with a U, 83 quadrupole couplings lay typically 10% from the measured ones, but small ones can be far off, and in four salts with nearly degenerate d orbitals Fe's Mössbauer splittings were mostly 1.6 to 3 times too large."}, "notes": ["The gradients are for atoms at rest. Vzz is the tensor's principal value of largest size. A coupling is the size of eQVzz/h, for the isotope's tabulated quadrupole moment Q (Stone, IAEA, INDC(NDS)-0833, 2021). A site's number counts its element's sites in the structure's order.", "The gradients are those of the magnetic state, whose order, uneven filling of the orbitals or slight distortion can give a site a gradient or an asymmetry that the structure's symmetry forbids. Where it makes a site's atoms differ, the largest is given. An NQR line leaves out the hyperfine field of that order, which would split it.", "The remaining notes are on the crystal's structure and ground state.", "r²SCAN puts the magnetic metals Cr, Fe and Co too low in energy beside many of their compounds, so one that has been made can seem unstable, most of all where that element is among its competing phases.", "r²SCAN can give a metal moments that are too large, or that the real one lacks, and can choose the wrong order."], "caution": "Some of these results are doubtful; see the notes after them.", "structure": {"cell": {"a": 10.418, "b": 2.942, "c": 7.779, "beta": 115.46}, "sites": [["Ti", "2a", 0, 0, 0], ["Ti", "4i", 0.1116, 0, 0.4444], ["Nb", "4i", 0.3468, 0, 0.1723], ["Co", "4i", 0.3331, 0, 0.7601]], "relaxed_in": "r²SCAN", "starting_structure": "a calculated one from the Alexandria database"}, "values": {"sites": {"Ti1": {"Vzz_1e21_V_per_m2": -2.04, "asymmetry": 0.56, "isotope": "49Ti", "quadrupole_coupling_size_MHz": 12.2, "highest_NQR_line_MHz": 2.52}, "Ti2": {"Vzz_1e21_V_per_m2": -2.76, "asymmetry": 0.14, "isotope": "49Ti", "quadrupole_coupling_size_MHz": 16.5, "highest_NQR_line_MHz": 3.53}, "Nb": {"Vzz_1e21_V_per_m2": -2.5, "asymmetry": 0.77, "Vzz_axis": "along b", "isotope": "93Nb", "quadrupole_coupling_size_MHz": 19.4, "highest_NQR_line_MHz": 3.07}, "Co": {"Vzz_1e21_V_per_m2": -4.15, "asymmetry": 0.9, "isotope": "59Co", "quadrupole_coupling_size_MHz": 42.2, "highest_NQR_line_MHz": 8.25}}}, "ground_state": {"method": "r²SCAN", "program": "dft", "energy_above_hull_meV_per_atom": 123, "magnetic_order": "ferromagnetic", "kind_of_order_is_decided_in_this_method": false}, "notes_on_the_results": {"notes": ["By Löwdin's projections, Nb's d orbitals hold 4.43 electrons, and dxy + dx²−y² − (dxz + dyz)/2 − dz² is −0.09, with z along the axis of Vzz. These counts move charge from anions to cations, so they compare only between sites with like neighbours, and to about 0.03 electron. A positive imbalance makes Vzz more positive, but uneven p orbitals, which aren't counted, often outweigh it.", "At Ti1, Ti2 and Co, a coarser mesh of k-points may change the gradient by up to a quarter, or by 0.04 × 10²¹ V/m² where it is small.", "Where the asymmetry is near 1, Vzz's sign and axis say little.", "The remaining notes are on the crystal's structure and ground state.", "The magnetic order is undecided, since the lowest states are too close to rank with confidence."]}, "run_times": {"this_property": ["r²SCAN single point with electric field gradients, 2 runs (7 atoms, spin-polarised): 54 s (1,800 k-points) and 2.9 min (3,888 k-points) on 16 vCPUs (AMD EPYC).", "r²SCAN single point (7 atoms, 800 k-points, spin-polarised): 29 s on 16 vCPUs (AMD EPYC).", "Together these used 68 vCPU-minutes."]}}